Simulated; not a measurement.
{"formula": "KNaMnSi4O10", "space_group": "P-1", "property": "orbital make-up of the electronic states", "method": {"name": "r²SCAN+U (U = 1.7 eV on Mn), with Löwdin's projections of the states", "program": "our DFT code", "known_error": "In our tests on eleven compounds of Cr to Ni, VASP's U, which acts on other orbitals than our DFT code's, gave the d states 1 to 9 points more of the valence edge, in one made the lowest empty state another band's, and moved the d states' centre up by up to 0.4 eV and the anion's p down by up to 0.6 in the five where those were compared, while another choice of orbitals often changes a share by 10 to 60% of itself."}, "notes": ["Our DFT code projects the states on free atoms' orbitals, made orthogonal by Löwdin's method, and our own script averages over energy, so counts and shares are approximate.", "A shell's centre is the mean energy of the middle 80% of its filled states, over all its element's atoms, and its marks are the means around their 10% and 90% points. Its count includes its share of the bonds, so a formally empty shell has one too.", "What a shell has below the lowest energy that is counted, as in the 2s bands of N, O and F, is left out, so its count can be short.", "Energies are from the valence-band top, and states are counted down to −12 eV, or −17 for K 3p. A shell may have gaps between its marks, so its centre is a mean and needn't be a level. Weight in a distant band can pull a mark far out, and the centre too.", "The U lowers the filled states of the shell that it acts on and raises the empty ones, so these figures depend on its size.", "The shares of the highest filled and the lowest empty state are means over any states that are degenerate with them. Those within 0.3 eV can differ, since a flatter band nearby can outweigh that state.", "The remaining notes are on the crystal's structure and ground state.", "In our tests on oxides of divalent Mn or Ni, the gap in r²SCAN with a U was mostly too narrow, by up to 1.8 eV.", "r²SCAN+U can choose the wrong magnetic order, or give one to a crystal that really has none."], "caution": "Some of these results are doubtful; see the notes after them.", "values": {"filled_shells": {"K 3p": {"electrons_per_atom": 6.0, "centre_eV": -13.19, "lower_mark_eV": -13.3, "upper_mark_eV": -13.1}, "Mn 3d": {"electrons_per_atom": 5.2, "centre_eV": -2.22, "lower_mark_eV": -4.7, "upper_mark_eV": -0.4}, "Si 3p": {"electrons_per_atom": 0.9, "centre_eV": -6.4, "lower_mark_eV": -9.1, "upper_mark_eV": -3.5}, "O 2p": {"electrons_per_atom": 5.2, "centre_eV": -4.5, "lower_mark_eV": -8.3, "upper_mark_eV": -2.3}}, "shares_within_0.3_eV_of_the_valence_band_top_percent": {"Mn 3d": 57, "O 2p": 35, "Si 3p": 2, "the rest": 6}, "shares_within_0.3_eV_of_the_conduction_band_bottom_percent": {"O 2p": 3, "Si 3p": 3, "Mn 3d": 2, "the rest": 92}, "shares_of_the_highest_filled_state_percent": {"Mn 3d": 56, "O 2p": 37, "Si 3p": 2, "the rest": 5}, "shares_of_the_lowest_empty_state_percent": {"Mn 3d": 2, "Si 3p": 2, "O 2p": 1, "the rest": 95}}, "structure": {"cell": {"a": 7, "b": 8.171, "c": 9.989, "alpha": 105.76, "beta": 99.28, "gamma": 114.69}, "sites": [["K", "2i", 0.1652, 0.2982, 0.491], ["Na", "2i", 0.1604, 0.6257, 0.9105], ["Mn", "2i", 0.3399, 0.3936, 0.0912], ["Si", "2i", 0.0633, 0.8619, 0.2323], ["Si", "2i", 0.2929, 0.677, 0.3695], ["Si", "2i", 0.3686, 0.1347, 0.7684], ["Si", "2i", 0.4622, 0.796, 0.7127], ["O", "2i", 0.0341, 0.2859, 0.9327], ["O", "2i", 0.109, 0.0753, 0.7065], ["O", "2i", 0.1258, 0.7661, 0.3452], ["O", "2i", 0.1939, 0.4619, 0.2561], ["O", "2i", 0.2775, 0.0712, 0.2678], ["O", "2i", 0.328, 0.6838, 0.5367], ["O", "2i", 0.3688, 0.941, 0.784], ["O", "2i", 0.4205, 0.6352, 0.7806], ["O", "2i", 0.4653, 0.1725, 0.6346], ["O", "2i", 0.4996, 0.3216, 0.9167]], "relaxed_in": "r²SCAN+U (U = 1.7 eV on Mn)", "starting_structure": "a measured one from the Crystallography Open Database"}, "ground_state": {"method": "r²SCAN+U", "program": "our DFT code", "energy_above_hull_meV_per_atom": 0, "magnetic_order": "antiferromagnetic"}, "notes_on_the_results": {"notes": ["The highest energy at which K 3p holds most of the states is −13.13 eV, and the next band begins 2.05 eV above that.", "The rest of the states lies in shells that aren't named, such as most elements' outer s, or in no orbital, as between the atoms. At the conduction-band bottom it is so large that the named shells are a poor description. Most metals' empty p shells aren't projected on, so their neighbours' counts and shares take in part of that weight."]}, "run_times": {"this_property": ["Our DFT code, r²SCAN+U single point with density of states (34 atoms, 48 k-points, 432-point k-mesh for the density of states, spin-polarised): 7.6 min on 16 vCPUs (AMD EPYC)."]}}